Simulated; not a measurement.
{"formula": "K4Pa3Si4O17", "space_group": "C2/m", "property": "band gap", "method": {"name": "HSE06, without phonons or spin–orbit coupling", "program": "dft", "known_error": "We have no test on such magnets, and in our tests on four magnetic dioxides of actinides HSE06 missed the measured gap by 0.3 eV on average."}, "notes": ["Spin–orbit coupling, which is left out, splits a partly filled f shell, and may change this gap markedly.", "Coordinates of k are in the reciprocal axes of the conventional cell.", "The remaining notes are on the crystal's structure and ground state.", "Few compounds of Pa have been made, so a missing competing phase is likelier than usual.", "A partly filled 5f shell has several states in r²SCAN, and a calculation can end in one that is up to 0.1 eV per atom above the lowest, with another gap and another ranking of the magnetic orders.", "r²SCAN puts the filled 5f levels of protactinium too high and the empty ones too low, so the real gap may be much wider than r²SCAN's, as it was by 1.5 to 2 eV in our tests of three dioxides.", "r²SCAN can choose the wrong magnetic order, or give one to a crystal that really has none."], "caution": "The crystal's structure or ground state is in some doubt; see the notes after the results.", "values": {"band_gap_eV": 0.85, "gap_type": "direct", "valence_top_at": "zone-boundary point k = (1, 0, 0)", "conduction_bottom_at": "zone-boundary point k = (1, 0, 0)", "least_direct_gap_eV": 0.85, "band_gap_with_spin_orbit_eV": null, "sizes_of_the_largest_moments_within_atomic_spheres_μB": {"Pa": 0.74}}, "structure": {"cell": {"a": 11.564, "b": 7.556, "c": 11.724, "beta": 107.69}, "sites": [["K", "4i", 0.2855, 0, 0.4717], ["K", "4i", 0.3371, 0, 0.0523], ["Pa", "2a", 0, 0, 0], ["Pa", "4i", 0.059, 0, 0.6881], ["Si", "8j", 0.1547, 0.2962, 0.2358], ["O", "2c", 0, 0, 0.5], ["O", "4i", 0.109, 0, 0.8765], ["O", "4i", 0.3976, 0, 0.7902], ["O", "8j", 0.0837, 0.2013, 0.3191], ["O", "8j", 0.1298, 0.2053, 0.1054], ["O", "8j", 0.2021, 0.2003, 0.6882]], "relaxed_in": "r²SCAN", "starting_structure": "a guess, made by putting other elements into another crystal's structure, and relaxing or resizing it with learned potentials"}, "ground_state": {"method": "r²SCAN", "program": "dft", "energy_above_hull_meV_per_atom": 6, "band_gap_eV": 0.07, "band_gap_with_spin_orbit_eV": 0.05, "magnetic_order": "ferromagnetic", "kind_of_order_is_decided_in_this_method": false}, "notes_on_the_results": {"notes": ["Both edges belong to the majority spin.", "HSE06 with spin–orbit coupling isn't set up here for magnets. The change that the coupling makes in r²SCAN would leave a gap of 0.84 eV, but what it does to this partly filled shell there needn't hold in HSE06.", "The remaining notes are on the crystal's structure and ground state.", "The ground state's moments on protactinium are the spins alone, without the orbital moments that spin–orbit coupling brings. The real moments on protactinium, and their order, may be quite different, or they may vanish.", "The magnetic order is undecided, since the lowest states are too close to rank with confidence."]}, "run_times": {"this_property": ["HSE06 single point with band energies, 3 runs (28 atoms, 18 k-points, spin-polarised): from 7.9 min (bands at 5 k-points) to 18 min (bands at 9 k-points) on 16 vCPUs, summing to 38 min.", "PBEsol+U single point, 2 runs (28 atoms, 9 k-points, spin-polarised): 36 to 44 s each on 4 vCPUs (Intel Xeon).", "PBEsol+U search for the lowest filling of the orbitals (28 atoms, 9 k-points, spin-polarised, light settings): 53 s on 4 vCPUs (Intel Xeon).", "Together these used 10 vCPU-hours."]}}